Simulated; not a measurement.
{"formula": "PrFe4B4", "space_group": "P4_2/n", "property": "electric field gradients and quadrupole couplings", "method": {"name": "r²SCAN", "program": "our DFT code", "known_error": "In our tests on 74 crystals, none a known magnet or with a U, 83 quadrupole couplings lay typically 10% from the measured ones, but small ones can be far off, and in four salts with nearly degenerate d orbitals Fe's Mössbauer splittings were mostly 1.6 to 3 times too large."}, "notes": ["The gradients are for atoms at rest. Vzz is the tensor's principal value of largest size. A coupling is the size of eQVzz/h, for the isotope's tabulated quadrupole moment Q (Stone, IAEA, INDC(NDS)-0833, 2021).", "The gradients are those of the magnetic state, whose order, uneven filling of the orbitals or slight distortion can give a site a gradient or an asymmetry that the structure's symmetry forbids. Where it makes a site's atoms differ, the largest is given. An NQR line leaves out the hyperfine field of that order, which would split it.", "In our tests on five metals of lanthanides with 4f in the core, each relaxed in both codes, our DFT code's and VASP's gradients at atoms other than the lanthanide and Pt differed by up to a quarter, and small ones and their asymmetries by more.", "Any hyperfine field from the 4f moments of Pr is left out.", "The remaining notes are on the crystal's structure and ground state.", "Pr is calculated as trivalent, with its 4f electrons held in the core, so their moment and levels are left out. Its PAW file is pslibrary's, regenerated with an added f projector that was set by agreement with VASP.", "r²SCAN puts the magnetic metals Cr, Fe and Co too low in energy beside many of their compounds, so one that has been made can seem unstable, most of all where that element is among its competing phases.", "r²SCAN can give a metal moments that are too large, or that the real one lacks, and can choose the wrong order."], "caution": "Some of these results are doubtful; see the notes after them.", "structure": {"origin_choice": 2, "cell": {"a": 7.146, "c": 3.865}, "sites": [["Pr", "2a", 0.25, 0.25, 0.25], ["Fe", "8g", 0.1153, 0.6338, 0.1356], ["B", "8g", 0.0504, 0.9174, 0.1393]], "relaxed_in": "r²SCAN", "starting_structure": "a calculated one from the Materials Project"}, "values": {"sites": {"Pr": {"Vzz_1e21_V_per_m2": null}, "Fe": {"Vzz_1e21_V_per_m2": -5.92, "asymmetry": 0.56}, "B": {"Vzz_1e21_V_per_m2": 1.15, "asymmetry": 0.26, "Vzz_axis": "at right angles to c", "isotope": "11B", "quadrupole_coupling_size_MHz": 1.13, "highest_NQR_line_MHz": 0.57}}}, "ground_state": {"method": "r²SCAN", "program": "our DFT code", "energy_above_hull_meV_per_atom": 53, "magnetic_order_without_4f_moments": "antiferromagnetic"}, "notes_on_the_results": {"notes": ["In 10²¹ V/m², Vzz comes out as +24.1 (asymmetry 0.00) at Pr. That isn't given as a value, since the 4f electrons are frozen as a round shell, which leaves out their own gradient.", "By Löwdin's projections, B's p orbital along the axis of Vzz holds 0.85 electrons, and the two across it 0.96 each on average. These counts move charge from anions to cations, so they compare only between sites with like neighbours, and to about 0.03 electron. In our tests an imbalance of under 0.2 electron followed the gradient poorly.", "At Fe, a coarser mesh of k-points may change the gradient by up to a quarter, or by 0.04 × 10²¹ V/m² where it is small."]}, "run_times": {"this_property": ["Our DFT code, r²SCAN single point with electric field gradients, 2 runs (36 atoms, spin-polarised): 49 s (160 k-points) and 57 s (256 k-points) on 16 vCPUs (AMD EPYC).", "Our DFT code, r²SCAN single point (36 atoms, 256 k-points, spin-polarised): 93 s on 16 vCPUs (AMD EPYC).", "Together these used 53 vCPU-minutes."]}}